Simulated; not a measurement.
{"formula": "ScRuZn", "space_group": "Imma", "property": "Mössbauer parameters", "of": {"nucleus": "99Ru"}, "method": {"name": "r²SCAN", "program": "dft", "known_error": "In our tests its isomer shifts missed 11 measured ones by 0.06 mm/s on average, of a range of 1.9."}, "notes": ["The parameters are for atoms at rest. Velocities are for the γ ray of 89.4 keV. The coupling is eQVzz, for the excited level's tabulated quadrupole moment Q of +231 mb (Stone, IAEA, INDC(NDS)-0833, 2021).", "The hyperfine field rests on the calculated magnetic order, leaves out its orbital and dipolar parts, which can be as large, and isn't given as a value. In our tests on two oxides, with parallel spins, it was 0.9 and 2.9 times the measured one.", "The isomer shift is against Ru metal, from the density at the nucleus by a straight line that is fitted to the measured shifts of 11 sites. Four of those are complex ions, which we calculated in salts of our own choice. We haven't compared this nucleus's calculated couplings with measured ones.", "The gradients are those of the magnetic state, whose order, uneven filling of the orbitals or slight distortion can give a site a gradient or an asymmetry that the structure's symmetry forbids."], "caution": "The crystal's structure or ground state is in some doubt; see the notes after the results.", "values": {"sites": {"Ru": {"isomer_shift_mm_per_s": -0.08, "quadrupole_coupling_mm_per_s": -0.5, "Vzz_1e21_V_per_m2": -6.49, "asymmetry": 0.1, "Vzz_axis": "at 42° to its shortest bond (to Zn)", "contact_hyperfine_field_T": null}}}, "structure": {"cell": {"a": 4.996, "b": 5.286, "c": 7.323}, "sites": [["Sc", "4e", 0, 0.25, 0.6312], ["Ru", "4a", 0, 0, 0], ["Zn", "4c", 0.25, 0.25, 0.25]], "relaxed_in": "r²SCAN", "starting_structure": "a calculated one from the Alexandria database"}, "ground_state": {"method": "r²SCAN", "program": "dft", "energy_above_hull_meV_per_atom": 51, "magnetic_order": "ferromagnetic", "kind_of_order_is_decided_in_this_method": false}, "notes_on_the_results": {"notes": ["At Ru the calculation gives a contact hyperfine field of −12.2 T, counted as positive along the crystal's net spin moment.", "By Löwdin's projections, Ru's d orbitals hold 7.64 electrons, and dxy + dx²−y² − (dxz + dyz)/2 − dz² is +0.18, with z along the axis of Vzz. These counts move charge from anions to cations, so they compare only between sites with like neighbours, and to about 0.03 electron. A positive imbalance makes Vzz more positive, but uneven p orbitals, which aren't counted, often outweigh it.", "The remaining notes are on the crystal's structure and ground state.", "The magnetic order is undecided, since the lowest states are too close to rank with confidence. DFT often gives a metal weak moments that the real one lacks, so this one's may not be real.", "The ground state leaves out spin–orbit coupling, which is strong on Ru, and can change or remove the moments, and with them the order and any gap."]}, "run_times": {"this_property": ["r²SCAN single point with electric field gradients, 2 runs (6 atoms, spin-polarised): 32 s (1,944 k-points) and 55 s (4,608 k-points) on 16 vCPUs (AMD EPYC).", "r²SCAN single point (6 atoms, 10×10×10 k-mesh, spin-polarised): 20 s on 16 vCPUs (AMD EPYC).", "Together these used 29 vCPU-minutes."]}}